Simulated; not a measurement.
{"film": "CoSi2", "face": "CoSi₂(110)", "precursor": "Co(CO)3(NO)", "co_reactants": ["Si2Cl6", "H2"], "about": "A calculated cycle of thermal atomic layer deposition (ALD), in growth on one face of the film itself, so it says nothing of nucleation on another material. Its values are calculated, and use a measurement only where they say so. The precursor and the process may never have been tried, and volatility wasn't calculated. * marks an adsorbed species, (g) a gas and (s) a solid. Formulas show which atoms are joined, and no multiple bonds.", "caveat": "In rev-vdW-DF2's tests of this slab with Cl, CO and an adatom, a finer k-mesh than the energies' moved an energy of adsorption by up to 0.03 eV (1.8%), a wider cell (where the site was the same) by 0.02 eV (1.3%), and more held layers by 0.03 eV (1.8%), where the percentages are of those energies' mean size.", "series": ["Thermal ALD on CoSi₂(110) with Si2Cl6 and then H2, in which the metal's precursor changes", "Thermal ALD on CoSi₂(110) from Co(CO)3(NO), in which the co-reactant changes", "Thermal ALD from Co(CO)3(NO) and Si2Cl6 and then H2, in which the film or its face changes"], "conditions": "Co(CO)3(NO) at 10 Pa for 2 s, then Si2Cl6 at 100 Pa for 10 s, then H2 at 100 Pa for 10 s, each followed by 5 s in vacuum.", "method": {"slab": "The slab was cut from the crystal at rev-vdW-DF2's lattice (a = 5.349 Å), and is 7.6 Å thick, with its lowest 60% of atoms held and Co and Si outermost. In rev-vdW-DF2 its surface energy is 16% above that of the lowest face that was tried, (111), at chemical potentials midway between those of the film's equilibria with its two neighbouring solids.", "dft": "Plane-wave PAW DFT in our DFT code. Each adsorbed fragment and each step was calculated alone on a slab about 11 to 14 Å wide. Learned potentials proposed poses and paths, and rev-vdW-DF2 gave the structures and the adsorbates' harmonic vibrations. r²SCAN+rVV10, optB88-vdW and RPBE are single points on those. optB88-vdW is close kin to rev-vdW-DF2, so their agreement shows little. RPBE has no dispersion, and can leave a molecule unbound on those structures, which acts as a false barrier to its landing, so its kinetics means little for bulky precursors.", "network": "The steps were listed by rule: the loss of each ligand, the scissions of small fragments, chosen transfers of H and of ligands, and the ways to volatile products. A step outside that list may be faster. A metal complex or silane that any of our cycles doses is taken only in the pose in which it lands, even where a step makes it on the face. Some have a form that is lower by 0.2 to about 2 eV, so such a step can be far too slow. No step here joins C* to C2*, which can matter. ", "rates": "Harmonic transition-state theory, on the adsorbates' own modes less a saddle's lowest, with those under 50 cm⁻¹ raised to that, and ideal gases with their full entropy. There's no tunnelling, and equivalent paths count once. Diffusion and a molecule's landing in its adsorbed state are assumed to have no barrier. An atom joins or leaves a solid, with no barrier, as a bare adatom. On a flat face a lone one usually lies well above the solid, so the last ligand may leave more easily at a real step or island. A metal atom can also do so with one of the face's O, as at a kink, and in a further run with one halogen. Either can give etching, which may or may not be real. Where DFT's layers of a compound film's own elements, or of Al or Zn, gather into islands, atoms also pass straight between those and the solids, which can speed etching as well as growth, though a step's values are a lone adatom's. Other atoms first have to leave theirs.", "simulation": "Our own mean-field rate equations, with 15 sites a nm² and nothing fitted to measurements, ran from the clean face for up to 100 cycles. Residues can go on building up for thousands, so even a growth that isn't marked as still changing may later fall, or stop. By-products never return, one with a metal, Si or B but no C or H leaves no faster than its vapour pressure in that functional allows (where it isn't also a reactant, and the calculated solids and 100 Pa of O2 can make it up; RPBE's is often many powers of ten above the others', and can give false etching), and the face keeps its structure. In a cycle, residues stay on top and block the face, and a solid that their chemical potentials favour is only noted. The precursor was also run by itself, on the steps that all its cycles on this face share, and once more with its metal's carbides, nitrides, oxides and phosphides free to grow and one atomic layer of the film within reach. Any carbon of its own can also become graphite, with no barrier, in a third such run, and in no other. In those three its own O, and its N except on a nitride, are crowded as its other fragments are. No other solid has a surface of its own, so the model can miss the growth of an oxide that ends a real window. The cycles ended sooner only where they repeated exactly, or were very slow to integrate. Any others are marked as still changing if their deposit varied by over 5% plus 0.005 atoms a nm² in the last 30, unless they swing. A swing's mean can depend on the time steps. The metal and each calculated compound of the film's two elements can grow, with no barrier to nucleation or to mixing, though a bare metal atom reaches a compound only through its pure solid, and one atomic layer of the earlier film can react in each cycle, or in the whole of a reactant's run by itself. Many windows rest on that depth. Si or B that nothing takes up stays adsorbed, so its dose limits itself by assumption. Bare foreign adatoms that are under 1e-20 a site name no solid, unless the face also holds islands of them, or bare carbon chains.", "crowding": "A fragment's binding weakens as in DFT's layers of it, or of one with the same two or more atoms other than H, and steeply beyond the densest, which a small cell can make too sharp for a large ligand. Any other, and NH3, is raised by the layer's spreading pressure times its van der Waals footprint, and if it's volatile by at most its binding. Any attraction in DFT's layers is left out, unless single atoms gather into islands. A gas with a calculated vapour pressure counts as volatile above 1e-4 Pa, a sharp switch that can itself start or stop the growth. Only this cycle's own layers lend their curves, so another cycle on this face may crowd the same fragment differently. A molecule that may lie on top of the layer takes almost no room, so one that evaporates slowly can pile up past a layer. A metal complex's saddle is raised as its reactants are, and any other by the mean of its two sides. There are no hydrogen bonds between unlike species, so NH3 and H2O are hindered too much. In 5678 of our rev-vdW-DF2 calculations of a fragment or a saddle in a layer of another, made after this rule was chosen, the mean rise was 0.52 eV, and 0.80 eV by this rule, whose mean error was 0.50 eV (77% of the rises' mean size). 40% of those layers were of O, CO, Cl or F, and 75% on pure metals. A full layer can jam, since a step's products need their whole size in it, which can give a false lack of growth. Growth can be very sensitive to those sizes: making one residue 7% smaller cut one cycle's a hundredfold, and giving fragments that differ only in H their own sizes, in place of one, moved some onsets by over 200 K, in several functionals alike. The model also assumes that H crowds only H, that bare metal atoms crowd only each other, that a co-reactant's own O, N, halogen, Si, B, Al or Zn species crowd only each other (but for O beside a halide or oxide precursor), and that all the rest crowd each other. In DFT's layers those groups do crowd each other. The assumption stands in for a real layer's defects and for reactions on top of it, so the groups' amounts can add up to more than a real face holds. One further run has a single group."}, "checks_against_measurements": ["This model missed our pass mark against published processes (70% of each outcome right, and temperatures within 50 K, better than guessing their median and 75% in order). So did an earlier version, whose cases guided its changes. It ran at its own doses, on flat faces, and is fitted to no case, but wasn't built blind to any. Growth counted, self-limited or not, at any temperature that the paper tried, unless one foreign solid stayed favoured. The figures are rev-vdW-DF2's. Its new cases are too few for a pass. Of 6 processes that grew the metal, it grew it in 3, but all of those are just old cases with one more dose. In 6 that grew an oxide or a nitride, it grew no metal, but nothing else either. For 7 precursors, its temperatures of decomposition were a mean 219 K from the published ones (42% of the absolute temperature; +162 K with its sign), or 120 K (23%; +40 K) if their carbon can become graphite, against 85 K for guessing their median. Many of the published ones are only upper bounds, and one is disputed. On the old cases, which are no test of the changes, it grew the metal in 19 of the 24 that did (RPBE in 4, and rev-vdW-DF2 in 2 if every adsorbate crowds every other), and wrongly in 3 of the 11 that didn't. It was off by 78 K (16%; +58 K) in 18 lowest reported temperatures of growth, against 47 K for guessing, and by 267 K (50%; +255 K) in 8 of decomposition, or 126 K (24%; +37 K) with graphite, against 86 K. Temperatures outside 50 to 650 °C count as those ends, and without graphite 9 of the 15 precursors didn't decompose below 650 °C. Most of the processes that grew the metal burn the ligands of Ru, Rh or Ir, and none confirms the model's growth from a chloride, or of a silicide or an aluminide.", "The model also missed our pass mark on published processes for Co, Cu, Ni, Pt, W and four nitrides, with no silicide or aluminide among them. They were listed beforehand, but the model was then changed after runs on closely related cycles, and a few weren't calculated. In rev-vdW-DF2 it grew the metal in 13 of 15 that did (7 if every adsorbate crowds every other, and 4 in RPBE), though two of those were only a Cu precursor's own decomposition. The count stayed at 13 until more of nitrogen's steps were added, which made it 14, but that came after these results had been seen, so the gain is no test. It grew the metal in just 2 of 12 more that had been set aside as poorer tests. It grew a conducting nitride in 2 of 10 that did, and only from 450 °C. Of 28 that gave an oxide, another nitride or nothing, it wrongly grew the conductor in 11 (4 with that crowding), and nothing in 14. With O₂ or O₃ as the only co-reactant, all 12 processes of Co, Cu, Ni and W really gave oxides, but it gave the metal in 7. It was off by a mean 122 K (23% of the absolute temperature; +89 K with its sign) in 11 lowest reported temperatures of growth, most of all on the nitrides, against 79 K for guessing their median. In 11 temperatures of decomposition, many only bounds and none on Cu or Ni, it was off by 264 K (51%; +264 K), or 135 K (26%; +84 K) with graphite, against 66 K. Those figures count as 650 °C the 2 that didn't grow below that, and the 7 that didn't decompose (1 with graphite).", "Against the tabulated enthalpies of 26 whole reactions of 12 precursors (halides, carbonyls and RuO₄), for each molecule of precursor, the mean absolute error was 1.57 eV (47% of the mean size) in rev-vdW-DF2, 1.59 (47%) in r²SCAN+rVV10, 1.94 (57%) in optB88-vdW and 1.76 (52%) in RPBE. Every one was too far uphill in every method, so the methods' spread doesn't show this error. VASP repeated three of them in all but RPBE, and was a further 0.05 to 0.36 eV uphill (2% to 13% of the error). In rev-vdW-DF2, 93 differences between them of over 0.3 eV (5.1 on average) were 15% off, and 95% had the right sign. So rev-vdW-DF2 missed our pass mark (0.5 eV and 15%). For 3 that burn two precursors' ligands, the mean absolute error was 5.53 eV (8.9% of the mean size) in rev-vdW-DF2, 4.46 (7.1%) in r²SCAN+rVV10, 5.67 (9.1%) in optB88-vdW and 4.88 (7.8%) in RPBE. So rev-vdW-DF2 missed our pass mark (the same).", "Against 15 barriers of small molecules on Ru, Rh, Ir and NiAl, derived from measurements (three are those of functionals that match molecular beams, one of them RPBE), the mean absolute error was 0.41 eV (46% of the mean size) in rev-vdW-DF2, 0.50 (55%) in r²SCAN+rVV10, 0.35 (39%) in optB88-vdW and 0.16 (18%) in RPBE. On average rev-vdW-DF2 put the 7 from the gas 0.56 eV (77%) too low, the 5 splittings on the surface 0.29 eV (31%) too low and the 3 recombinations 0.28 eV (22%) too high. In rev-vdW-DF2, 29 differences between them of over 0.2 eV (0.87 on average) were 58% off, and 86% had the right sign. So rev-vdW-DF2 missed our pass mark (0.2 eV and 25%, with differences under 50% off and 85% right in sign). RPBE met it. Trends between faces are barely tested. No measured case had a halogen, a precursor or a large ligand, or was on Mo or a silicide.", "Against 9 binding energies of H, O and small molecules on Ru, Rh and Ir, derived from measurements, the mean absolute error was 0.33 eV (29% of the mean size) in rev-vdW-DF2, 0.49 (43%) in r²SCAN+rVV10, 0.33 (29%) in optB88-vdW and 0.29 (25%) in RPBE. In rev-vdW-DF2, all of them were too strong. RPBE's error is mostly that of NH₃ and two alkanes, which it binds too weakly or not at all. In rev-vdW-DF2, 7 differences between them of over 0.2 eV (0.61 on average) were 25% off, and 100% had the right sign. So rev-vdW-DF2 missed our pass mark (0.2 eV and 25%, with differences under 50% off and 85% right in sign). Trends between faces are barely tested. No measured case had a halogen, a precursor or a large ligand, or was on Mo or a compound."], "this_network": {"fragments": 70, "steps": {"with a saddle": 100, "with no saddle on their lowest proposed path": 2, "dropped, since a fragment of theirs falls apart by itself": 2}, "layers": 22}, "how_steps_are_given": "Each functional's list is the reaction energy and the barrier (electronic, in eV), and log10 of the rate constant per second at 200, 300 and 400 °C. All are for the bare face, and count from reactants that lie apart, so crowding changes them. A rate is the constant times each reactant's coverage, and a landing's is for one site at its dose's pressure. The bonds and the prefactor are rev-vdW-DF2's, and the prefactor goes with the electronic barrier at 300 °C. The lists of fastest steps rank only scissions, chosen transfers and desorption, and not additions or most other reverse steps, which may be faster.", "cycle": {"simulation": "rev-vdW-DF2's at 400 °C", "outcome": "self-limited growth, with solid Si3N4 favoured", "its last cycle's balance for each Co atom, to two figures, without traces but with side reactions, which an endless supply of gas can make huge": "Co(CO)3(NO)(g) + Si2Cl6(g) + 4.3 H2(g) → 0.98 CoSi2(s) + 3 CO(g) + 0.39 N2(g) + 6 HCl(g) + 0.23 NH3(g) + H2O(g)", "route": "One closed route along that cycle's net flows, for one unit of CoSi2. Others run beside it, so its net reaction needn't be the balance.", "net": {"reaction": "Co(CO)3(NO)(g) + Si2Cl6(g) + 4 H2(g) → CoSi2(s) + 3 CO(g) + 1/2 N2(g) + 6 HCl(g) + H2O(g)", "electronic energy, and free energy at 200, 300 and 400 °C with each gas at 1 bar, in eV": {"rev-vdW-DF2": [3.45, 0.29, -0.36, -1.0], "r²SCAN+rVV10": [3.45, 0.29, -0.36, -1.0], "optB88-vdW": [3.88, 0.72, 0.07, -0.57], "RPBE": [2.99, -0.17, -0.82, -1.45]}, "agreement": "The functionals disagree on the sign at 300 °C, where they differ by up to 0.89 eV, or 221% of its mean size.", "by_other_methods": {"about": "Enthalpy at 298 K, partly from measurement. The gases and the solid's free atoms are in each method, in Gaussians, with rev-vdW-DF2's vibrations. The atoms condense by their elements' measured enthalpies of sublimation (CRC Handbook, 2000), and a compound forms from its elements in rev-vdW-DF2. It has no spin–orbit coupling, whose lowering of a heavy atom would put deposition further downhill. No rate or simulation uses it. Against the tabulated enthalpies of 12 reductions of gaseous halides and oxides by H₂, the mean absolute error was 0.46 eV (20% of the mean size) in ωB97M-V, 0.55 (23%) in ωB97M(2) and 0.35 (15%) in CCSD(T). So ωB97M-V missed our pass mark (0.5 eV and 15%). On the 26 reactions by which the slabs' methods were checked, the mean absolute error was 0.72 eV (21% of the mean size) in ωB97M-V, 0.85 (25%) in ωB97M(2) and 0.32 (9.4%) in CCSD(T). On the 3 that burn ligands, the mean absolute error was 1.68 eV (2.7% of the mean size) in ωB97M-V, 1.68 (2.7%) in ωB97M(2) and 0.32 (2.1%) in CCSD(T) (on the 1 that gave a value). No scored case had Rh or Ir. The double hybrid ωB97M(2) can break down on Ni and Co complexes: it gives 4.0 eV for Ni(CO)4 → Ni + 4 CO, over twice CCSD(T)'s 1.9. No scored case had Co.", "enthalpy_at_25_°C_eV": {"ωB97M-V": 0.04, "ωB97M(2)": 3.64}}}, "doses": [{"dose": "Co(CO)3(NO)", "sum": "Co(CO)3(NO)(g) + 2 Si* → CoSi2(s) + 3 CO(g) + N* + O*", "steps": [{"step": "Co(CO)3(NO)(g) → Co(CO)3(NO)*", "rev-vdW-DF2": [-2.38, 0.0, 3.8, 3.7, 3.7], "r²SCAN+rVV10": [-2.78, 0.0, 3.8, 3.7, 3.7], "optB88-vdW": [-2.38, 0.0, 3.8, 3.7, 3.7], "RPBE": [-0.88, 0.0, 3.8, 3.7, 3.7]}, {"step": "Co(CO)3(NO)* → Co(CO)3* + NO*", "rev-vdW-DF2": [-0.41, 0.0, 12.5, 12.5, 12.5], "r²SCAN+rVV10": [-0.42, 0.04, 12.1, 12.1, 12.2], "optB88-vdW": [-0.39, 0.0, 12.7, 12.6, 12.6], "RPBE": [-0.86, 0.0, 13.0, 13.1, 13.0], "bonds_at_the_saddle": "Co–O 2.60 Å", "log10_prefactor": 12.5}, {"step": "Co(CO)3* → Co(CO)2* + CO*", "rev-vdW-DF2": [-0.3, 0.31, 9.8, 10.4, 10.8], "r²SCAN+rVV10": [-0.3, 0.44, 8.4, 9.2, 9.7], "optB88-vdW": [-0.36, 0.28, 10.1, 10.6, 10.9], "RPBE": [-0.39, 0.3, 9.9, 10.4, 10.8], "bonds_at_the_saddle": "Co–C 2.16 Å", "log10_prefactor": 13.1}, {"step": "Co(CO)2* → Co(CO)* + CO*", "note": "Its lowest proposed path had no saddle. Any further barrier is the height of a pose on that path over the lowest one.", "rev-vdW-DF2": [-1.37, 0.12, 12.2, 12.5, 12.7], "r²SCAN+rVV10": [-1.51, 0.19, 11.4, 11.8, 12.1], "optB88-vdW": [-1.23, 0.22, 11.1, 11.6, 11.9], "RPBE": [-1.32, 0.22, 11.1, 11.6, 12.0], "log10_prefactor": 13.5}, {"step": "Co(CO)* → Co* + CO*", "rev-vdW-DF2": [-0.18, 6.8, 7.8, 8.5], "r²SCAN+rVV10": [-0.1, 0.66, 5.8, 7.0, 7.8], "optB88-vdW": [-0.23, 0.59, 6.5, 7.6, 8.3], "RPBE": [-0.23, 0.62, 6.2, 7.3, 8.1], "bonds_at_the_saddle": "Co–C 2.11 Å", "log10_prefactor": 12.7}, {"step": "NO* → N* + O*", "rev-vdW-DF2": [-2.87, 0.26, 9.7, 10.0, 10.3], "r²SCAN+rVV10": [-3.23, 0.23, 10.0, 10.3, 10.6], "optB88-vdW": [-3.03, 0.07, 11.6, 11.7, 11.7], "RPBE": [-2.36, 0.64, 5.6, 6.7, 7.5], "bonds_at_the_saddle": "N–O 1.80 Å", "log10_prefactor": 12.3}, {"step": "CO* → CO(g)", "times": "3", "rev-vdW-DF2": [1.72, 1.72, -1.8, 1.2, 3.3], "r²SCAN+rVV10": [1.85, 1.85, -3.2, 0.1, 2.4], "optB88-vdW": [1.71, 1.71, -1.7, 1.3, 3.4], "RPBE": [1.39, 1.39, 1.7, 4.1, 5.8], "log10_prefactor": 16.3}, {"step": "Co* → Co(s)", "reaction_energy_eV": {"rev-vdW-DF2": 1.18, "r²SCAN+rVV10": 1.08, "optB88-vdW": 1.07, "RPBE": 1.26}}, {"step": "1/2 Co(s) + Si* → 1/2 CoSi2(s)", "times": "2", "reaction_energy_eV": {"rev-vdW-DF2": -0.68, "r²SCAN+rVV10": -0.55, "optB88-vdW": -0.61}}]}, {"dose": "Si2Cl6", "sum": "Si2Cl6(g) + 4 Si* + N* → 1/2 N2(g) + 6 SiCl*", "steps": [{"step": "Si2Cl6(g) → Si2Cl6*", "rev-vdW-DF2": [-0.58, 0.0, 4.7, 4.7, 4.6], "r²SCAN+rVV10": [-0.68, 0.0, 4.7, 4.7, 4.6], "optB88-vdW": [-0.75, 0.0, 4.7, 4.7, 4.6], "RPBE": [0.61, 0.61, -6.4, -5.1, -4.1]}, {"step": "Si2Cl6* → 2 SiCl3*", "note": "Its top is the highest of several saddles.", "rev-vdW-DF2": [-1.6, 0.36, 8.3, 9.0, 9.4], "r²SCAN+rVV10": [-1.75, 0.44, 7.5, 8.3, 8.8], "optB88-vdW": [-1.42, 0.42, 7.7, 8.4, 9.0], "RPBE": [-1.22, 0.67, 5.0, 6.2, 7.1], "bonds_at_the_saddle": "Si–Si 2.40 Å", "log10_prefactor": 12.1}, {"step": "SiCl3* → SiCl2* + Cl*", "times": "2", "rev-vdW-DF2": [-0.01, 0.15, 10.9, 11.2, 11.4], "r²SCAN+rVV10": [-0.1, 0.13, 11.2, 11.4, 11.6], "optB88-vdW": [0.0, 0.17, 10.6, 11.0, 11.2], "RPBE": [0.01, 0.17, 10.6, 11.0, 11.2], "bonds_at_the_saddle": "Cl–Si 2.56 Å", "log10_prefactor": 12.5}, {"step": "SiCl2* → SiCl* + Cl*", "times": "2", "rev-vdW-DF2": [-0.48, 0.34, 9.2, 9.9, 10.3], "r²SCAN+rVV10": [-0.7, 0.31, 9.6, 10.1, 10.5], "optB88-vdW": [-0.32, 0.47, 7.9, 8.7, 9.3], "RPBE": [-0.48, 0.35, 9.2, 9.8, 10.2], "bonds_at_the_saddle": "Si–Cl 2.61 Å", "log10_prefactor": 12.8}, {"step": "Cl* + Si* → SiCl*", "times": "4", "rev-vdW-DF2": [-0.43, 0.52, 7.6, 8.6, 9.2], "r²SCAN+rVV10": [-0.47, 0.76, 5.0, 6.4, 7.4], "optB88-vdW": [-0.31, 0.54, 7.4, 8.4, 9.1], "RPBE": [-0.6, 0.61, 6.7, 7.8, 8.6], "bonds_at_the_saddle": "Si–Cl 2.77 Å", "log10_prefactor": 13.1}, {"step": "2 N* → N2*", "times": "1/2", "rev-vdW-DF2": [0.05, 1.89, -7.2, -3.7, -1.2], "r²SCAN+rVV10": [0.32, 2.22, -10.7, -6.6, -3.7], "optB88-vdW": [0.15, 1.97, -8.0, -4.4, -1.8], "RPBE": [-0.55, 1.75, -5.7, -2.5, -0.2], "bonds_at_the_saddle": "N–N 1.85 Å", "log10_prefactor": 12.9}, {"step": "N2* → N2(g)", "times": "1/2", "rev-vdW-DF2": [0.66, 0.66, 9.0, 10.1, 10.8], "r²SCAN+rVV10": [0.71, 0.71, 8.5, 9.7, 10.5], "optB88-vdW": [0.68, 0.68, 8.8, 9.9, 10.6], "RPBE": [0.3, 0.3, 12.8, 13.1, 13.1], "log10_prefactor": 15.9}]}, {"dose": "H2", "sum": "4 H2(g) + 6 SiCl* + O* → 6 HCl(g) + H2O(g) + 6 Si*", "steps": [{"step": "H2(g) → H2*", "times": "4", "rev-vdW-DF2": [-0.39, 0.0, 5.8, 5.7, 5.7], "r²SCAN+rVV10": [-0.52, 0.0, 5.8, 5.7, 5.7], "optB88-vdW": [-0.36, 0.0, 5.8, 5.7, 5.7], "RPBE": [-0.22, 0.0, 5.7, 5.5, 5.3]}, {"step": "SiCl* → Cl* + Si*", "times": "6", "rev-vdW-DF2": [0.43, 0.95, 2.8, 4.5, 5.8], "r²SCAN+rVV10": [0.47, 1.23, -0.3, 2.0, 3.6], "optB88-vdW": [0.31, 0.86, 3.8, 5.4, 6.5], "RPBE": [0.6, 1.21, 0.0, 2.2, 3.8], "bonds_at_the_saddle": "Si–Cl 2.77 Å", "log10_prefactor": 12.9}, {"step": "H2* → 2 H*", "times": "4", "rev-vdW-DF2": [-0.13, 0.21, 12.0, 12.3, 12.5], "r²SCAN+rVV10": [-0.29, 0.2, 12.2, 12.5, 12.7], "optB88-vdW": [-0.09, 0.25, 11.7, 12.0, 12.3], "RPBE": [-0.07, 0.24, 11.8, 12.1, 12.3], "bonds_at_the_saddle": "H–H 1.38 Å", "log10_prefactor": 14.2}, {"step": "H* + O* → OH*", "times": "8", "rev-vdW-DF2": [0.55, 1.37, -0.8, 1.7, 3.4], "r²SCAN+rVV10": [0.66, 1.56, -2.8, 0.1, 2.0], "optB88-vdW": [0.6, 1.45, -1.6, 1.0, 2.9], "RPBE": [0.51, 1.36, -0.7, 1.8, 3.5], "bonds_at_the_saddle": "O–H 1.30 Å", "log10_prefactor": 13.8}, {"step": "Cl* + OH* → HCl* + O*", "times": "6", "rev-vdW-DF2": [0.54, 0.54, 9.1, 10.0, 10.7], "r²SCAN+rVV10": [0.65, 0.65, 7.8, 9.0, 9.9], "optB88-vdW": [0.46, 0.46, 9.9, 10.6, 10.9], "RPBE": [0.41, 0.41, 10.1, 10.5, 10.7], "bonds_at_the_saddle": "Cl–H 1.44 Å, H–O 1.43 Å", "log10_prefactor": 14.8}, {"step": "HCl* → HCl(g)", "times": "6", "rev-vdW-DF2": [0.28, 0.28, 11.7, 12.0, 12.2], "r²SCAN+rVV10": [0.34, 0.34, 10.9, 11.4, 11.7], "optB88-vdW": [0.31, 0.31, 11.3, 11.7, 12.0], "RPBE": [-0.08, 0.0, 13.0, 13.1, 13.1], "log10_prefactor": 14.4}, {"step": "2 OH* → H2O* + O*", "rev-vdW-DF2": [0.22, 0.34, 9.6, 10.0, 10.3], "r²SCAN+rVV10": [0.24, 0.41, 8.8, 9.4, 9.8], "optB88-vdW": [0.17, 0.33, 9.6, 10.1, 10.4], "RPBE": [0.04, 0.39, 9.0, 9.5, 9.9], "bonds_at_the_saddle": "O–H 1.19 Å, H–O 1.29 Å", "log10_prefactor": 13.0}, {"step": "H2O* → H2O(g)", "rev-vdW-DF2": [0.5, 0.5, 10.1, 10.9, 11.3], "r²SCAN+rVV10": [0.63, 0.63, 8.8, 9.7, 10.4], "optB88-vdW": [0.53, 0.53, 9.8, 10.6, 11.1], "RPBE": [0.19, 0.19, 13.0, 13.1, 13.1], "log10_prefactor": 15.3}]}]}, "competing_reactions": {"fastest_steps_of_each_reactant_and_ligand": {"Co(CO)3(NO)*": [{"step": "Co(CO)3(NO)* → Co(CO)3* + NO*", "values": "as above"}, {"step": "Co(CO)3(NO)* → Co(CO)2(NO)* + CO*", "rev-vdW-DF2": [-0.66, 7.1, 8.2, 8.9], "r²SCAN+rVV10": [-0.7, 0.54, 7.4, 8.4, 9.1], "optB88-vdW": [-0.73, 0.55, 7.3, 8.3, 9.0], "RPBE": [-0.7, 0.67, 6.0, 7.3, 8.2], "bonds_at_the_saddle": "Co–C 2.63 Å", "log10_prefactor": 13.1}, {"step": "Co(CO)3(NO)* → Co(CO)3(NO)(g)", "rev-vdW-DF2": [2.38, 2.38, -6.1, -1.7, 1.3], "r²SCAN+rVV10": [2.78, 2.78, -10.4, -5.3, -1.7], "optB88-vdW": [2.38, 2.38, -6.0, -1.7, 1.3], "RPBE": [0.88, 0.88, 9.9, 11.5, 12.5], "log10_prefactor": 19.2}], "Si2Cl6*": [{"step": "Si2Cl6* → Si2Cl6(g)", "rev-vdW-DF2": [0.58, 0.58, 11.5, 12.4, 12.9], "r²SCAN+rVV10": [0.68, 0.68, 10.5, 11.5, 12.2], "optB88-vdW": [0.75, 0.75, 9.7, 10.9, 11.7], "RPBE": [-0.61, 0.0, 13.0, 13.1, 13.1], "log10_prefactor": 17.5}, {"step": "Si2Cl6* → SiCl2SiCl3* + Cl*", "note": "Its top is the highest of several saddles.", "rev-vdW-DF2": [-1.22, 0.36, 8.4, 9.0, 9.5], "r²SCAN+rVV10": [-1.34, 0.43, 7.6, 8.4, 8.9], "optB88-vdW": [-1.11, 0.42, 7.8, 8.5, 9.1], "RPBE": [-0.83, 0.66, 5.2, 6.4, 7.2], "bonds_at_the_saddle": "Cl–Si 2.17 Å", "log10_prefactor": 12.2}, {"step": "Si2Cl6* → 2 SiCl3*", "values": "as above"}], "H2*": [{"step": "H2* → 2 H*", "values": "as above"}, {"step": "H2* → H2(g)", "rev-vdW-DF2": [0.39, 0.39, 11.3, 11.8, 12.2], "r²SCAN+rVV10": [0.52, 0.52, 9.9, 10.7, 11.2], "optB88-vdW": [0.36, 0.36, 11.6, 12.1, 12.4], "RPBE": [0.22, 0.22, 13.0, 13.1, 13.1], "log10_prefactor": 15.3}], "CO*": [{"step": "CO* → CO(g)", "values": "as above"}, {"step": "CO* → C* + O*", "rev-vdW-DF2": [-0.12, 2.06, -9.5, -5.8, -3.2], "r²SCAN+rVV10": [-0.36, 2.14, -10.3, -6.5, -3.8], "optB88-vdW": [-0.15, 2.07, -9.5, -5.8, -3.2], "RPBE": [0.16, 2.39, -13.0, -8.6, -5.6], "bonds_at_the_saddle": "C–O 1.78 Å", "log10_prefactor": 12.4}], "NO*": [{"step": "NO* → N* + O*", "values": "as above"}, {"step": "NO* → NO(g)", "rev-vdW-DF2": [2.17, 2.17, -6.2, -2.4, 0.3], "r²SCAN+rVV10": [2.12, 2.12, -5.7, -2.0, 0.6], "optB88-vdW": [2.15, 2.15, -6.0, -2.2, 0.4], "RPBE": [1.78, 1.78, -2.1, 1.0, 3.2], "log10_prefactor": 16.7}]}, "the_precursor_alone": {"about": "One dose and purge of the precursor on the clean face at 400 °C, in rev-vdW-DF2's simulation.", "gases_given_off_less_taken_up_per_nm2": {"CO(g)": 22, "Co(CO)3(NO)(g)": -7.4, "N2(g)": 0.1}, "left_on_each_nm2": {"O*": 7.4, "N*": 7.2, "Co*": 4.5, "Si*": 2.0}, "one_of_its_routes": "Co(CO)3(NO)(g) → Co* + 3 CO(g) + N* + O*", "steps": [{"step": "Co(CO)3(NO)(g) → Co(CO)3(NO)*", "values": "as above"}, {"step": "Co(CO)3(NO)* → Co(CO)3* + NO*", "values": "as above"}, {"step": "Co(CO)3* → Co(CO)2* + CO*", "values": "as above"}, {"step": "Co(CO)2* → Co(CO)* + CO*", "values": "as above"}, {"step": "Co(CO)* → Co* + CO*", "values": "as above"}, {"step": "NO* → N* + O*", "values": "as above"}, {"step": "CO* → CO(g)", "times": "3", "values": "as above"}]}, "by_thermodynamics": {"about": "Each reactant's most favourable overall reaction by itself or with the film, whatever its rate, among the calculated solids and this network's gases, by rev-vdW-DF2's free energy at 300 °C.", "Co(CO)3(NO)": {"reaction": "27/4 CoSi2(s) + Co(CO)3(NO)(g) → 1/4 Si3N4(s) + 31/4 CoSi(s) + 2 SiO2(s) + 3 SiC(s)", "electronic energy, and free energy at 200, 300 and 400 °C with each gas at 1 bar, in eV": {"rev-vdW-DF2": [-16.1, -14.15, -13.77, -13.37], "r²SCAN+rVV10": [-17.57, -15.63, -15.24, -14.85], "optB88-vdW": [-16.54, -14.6, -14.22, -13.82], "RPBE": [-12.98, -11.04, -10.65, -10.26]}, "agreement": "The functionals agree on the sign at 300 °C, where they differ by up to 4.59 eV, or 34% of its mean size."}, "Si2Cl6": {"reaction": "Si2Cl6(g) → 1/2 Si(s) + 3/2 SiCl4(g)", "electronic energy, and free energy at 200, 300 and 400 °C with each gas at 1 bar, in eV": {"rev-vdW-DF2": [-0.11, -0.37, -0.41, -0.46], "r²SCAN+rVV10": [-0.16, -0.42, -0.46, -0.51], "optB88-vdW": [-0.07, -0.33, -0.38, -0.42], "RPBE": [-0.11, -0.38, -0.42, -0.47]}, "agreement": "The functionals agree on the sign at 300 °C, where they differ by up to 0.08 eV, or 19% of its mean size."}, "H2": "none"}, "decomposition_in_the_gas": {"method": "Single points in Gaussian bases in our DFT code, on PBE0-D3(BJ) structures, for the single steps that a search with the learned potential OrbMol-v2 found likeliest. Saddles have transition-state theory's rates, and bonds that break without one a ceiling, from rejoining at every collision. The rates are for 10 Pa of the vapour in 100 Pa of N2, and are forward ones alone, so less is lost where the products rejoin. Surfaces, chains and routes of several steps aren't counted, and can be far faster. Against 5 measured rates of silanes' and aluminium alkyls' eliminations at high pressure, the rates were off by a mean factor of 18.1 in ωB97M-V, 19.8 in PBE0-D3(BJ) and 86.0 in r²SCAN-D4. As free-energy barriers, in ωB97M-V, 8 differences between them of over 0.2 eV (0.68 on average) were 29% off, and 100% had the right sign. So ωB97M-V missed our pass mark (tenfold, with differences under 50% off and 85% right in sign). No transition metal's rate was checked, nor the slowing at low pressure. These rates aren't in the simulation.", "Co(CO)3(NO)": {"fastest_at_400_°C": "Co(CO)3(NO) → Co(CO)2(NO) + CO", "doubts": ["Some of these results are doubtful; see the notes after them."], "log10 of a ceiling on the calculated channels' forward rate per second at 200, 300 and 400 °C": {"ωB97M-V": [3.1, 4.5, 5.4], "PBE0-D3(BJ)": [1.3, 3.2, 4.4], "r²SCAN-D4": [-2.5, 0.6, 2.5], "ωB97M(2)": [-10.8, -5.6, -2.1]}, "notes_on_the_results": {"doubts": ["The energy of Co(CO)3(NO) → Co(CO)2(NO) + CO by ωB97M(2) lies 78 kJ/mol outside the other functionals' 125 to 198 (all electronic). Either side may be wrong.", "CCSD(T)'s energy of Co(CO)3(NO) → Co(CO)2(NO) + CO isn't given, as its restricted orbitals can't hold opposed spins."]}}, "Si2Cl6": {"fastest_at_400_°C": "Si2Cl6 → SiCl4 + SiCl2", "log10 of the calculated channels' forward rate per second at 200, 300 and 400 °C": {"ωB97M-V": [-7.2, -3.5, -1.0], "PBE0-D3(BJ)": [-7.7, -3.9, -1.3], "r²SCAN-D4": [-7.7, -4.0, -1.3], "ωB97M(2)": [-8.3, -4.4, -1.7], "CCSD(T)": [-8.8, -4.8, -2.1]}}, "H2": {"fastest_at_400_°C": "H2 → 2 H", "log10 of a ceiling on the calculated channels' forward rate per second at 200, 300 and 400 °C": {"ωB97M-V": [-39.8, -31.6, -25.8], "PBE0-D3(BJ)": [-38.0, -30.1, -24.5], "r²SCAN-D4": [-39.4, -31.3, -25.6], "ωB97M(2)": [-39.8, -31.6, -25.8], "CCSD(T)": [-40.2, -31.9, -26.1]}}}}, "simulated_growth": {"about": "Simulated every 25 °C. Growth is the metal's atoms a nm² in the last cycle, and counts from 0.15. It's unlimited, as in chemical vapour deposition, if it's over 30 or if a dose of the precursor by itself still deposits over a quarter as much after 200 to 1,900 s of it, on the shared steps, which lack any traps or routes that this cycle's add. That deposit may then still be changing, by tenfold or more. What one reactant deposits otherwise is named at about that share, and etching is a net loss of the metal. Such rates assume an endless supply of gas. Self-limited growth needn't be saturated, since the cycle may clear the residues that stop a reactant by itself. A window is where growth is self-limited, the metal's share of the deposit is within 9 at.% of the film's, the precursor doesn't go on depositing with its residues, and no foreign solid is named. One is named only if it's favoured at the end of every dose (in unlimited growth, of the precursor's), among the elements and the incomplete set of compounds, nearly all binary, that were calculated. The face also has to hold over one atom a nm² of each of its foreign elements, even if only in whole ligands, so a solid may be favoured within a window too. Of several, the one that gains most for each of its atoms is named, though another may be more stable. All four functionals put every checked deposition from a halide, a carbonyl or RuO4 too far uphill, by about half of its enthalpy's mean size, so a lack of growth, or etching, may be false even where they agree.", "doubt": "The precursor's carbon has no sink in the model's main runs, so any that stays shuts the face, and limits the growth by assumption. A lack of deposition by the precursor alone, or a window's upper end, is therefore no sign that it's stable. In the other limit, if its carbon can also become graphite with no barrier, which may be too easy, the precursor alone still stops up to 650 °C in rev-vdW-DF2. Other residues, or fragments that don't reach bare C, can still shut the face, so that is no sign of stability either. Near or below the simulated amounts of N* and O*, DFT's layers rebuild the face or react, so their saturation is unsure, and a real face may go on reacting.", "rev-vdW-DF2": {"outcomes": {"50 to 350 °C": "no growth of CoSi2, with solid Si3N4 favoured", "375 to 425 °C": "self-limited growth, with solid Si3N4 favoured", "450 °C": "self-limited growth, off the film's composition, with solid Si3N4 favoured; a dose converts or removes nearly all of the main solid within reach, so the amounts may depend on that assumed depth", "475 to 650 °C": "self-limited growth, off the film's composition, with solid SiO2 favoured; a dose converts or removes nearly all of the main solid within reach, so the amounts may depend on that assumed depth"}, "°C": [100, 150, 200, 250, 300, 350, 400], "Co in a cycle": [0, 0, 0, 0.01, 0.022, 0.083, 0.28], "Si in a cycle": [0, 0.0054, 0.039, 0.021, 0.044, 0.17], "Co from the precursor alone, with no sink for its carbon": [0, 0, 0, 0, 0, 0.0084, 0.02], "Co from the precursor alone, if its residues can form solids, and its carbon graphite, with no barrier": [0, 0, 0, 0, 0, 0.0084, 0.02], "still_changing_in_the_last_cycle": "125 to 150 and 225 to 250 °C", "earlier_cycles_that_did_grow_where_the_last_doesn't,_if_ten_or_more": {"350 °C": 12}, "C left in broken ligands by its first dose": [0, 0, 0, 0, 0, 0, 0], "at_350_°C_where_the_cycles_give_no_growth": {"left_on_each_nm2": {"Si*": 14, "O*": 11, "N*": 5.0, "Co*": 2.7}}}, "r²SCAN+rVV10": {"outcomes": {"50 to 350 °C": "no growth of CoSi2, with solid Si3N4 favoured", "375 to 450 °C": "no growth of CoSi2, with solid SiO2 favoured", "475 to 550 °C": "self-limited growth, with solid SiO2 favoured", "575 to 600 °C": "self-limited growth, off the film's composition, with solid SiO2 favoured", "625 to 650 °C": "self-limited growth, off the film's composition, with solid SiO2 favoured; a dose converts or removes nearly all of the main solid within reach, so the amounts may depend on that assumed depth"}, "°C": [100, 150, 200, 250, 300, 350, 400], "Co in a cycle": [0, 0, 0.012, 0.034, 0.044, 0.042, 0.029], "Si in a cycle": [0, 0, 0.025, 0.068, 0.087, 0.083, 0.058], "Co from the precursor alone, with no sink for its carbon": [0, 0, 0, 0, 0, 0, 0], "Co from the precursor alone, if its residues can form solids, and its carbon graphite, with no barrier": [0, 0, 0, 0, 0, 0, 0], "still_changing_in_the_last_cycle": "175 and 250 to 400 °C", "earlier_cycles_that_did_grow_where_the_last_doesn't,_if_ten_or_more": {"350 °C": 10, "375 °C": 18, "400 °C": 34}, "C left in broken ligands by its first dose": [0, 0, 0, 0, 0, 0, 0], "at_400_°C_where_the_cycles_give_no_growth": {"left_on_each_nm2": {"O*": 17, "Si*": 15, "Co*": 3.0, "N*": 0.094}, "most_limiting_step": "2 OH* → H2O* + O*, in the dose and purge of H2. Its barrier on the bare face is 0.41 eV. Made ten times faster both ways, it raises the growth a few cycles later from 0.027 to 0.21, the most of 18 tried that pile up no residue. Over the last 20 of 200 more cycles the mean growth is 0.24 with that haste, and 0.025 without."}}, "optB88-vdW": {"outcomes": {"50 to 400 °C": "no growth of CoSi2, with solid Si3N4 favoured", "425 °C": "no growth of CoSi2, with solid Si3N4 favoured; a dose converts or removes nearly all of the main solid within reach, so the amounts may depend on that assumed depth", "450 to 475 °C": "no growth of CoSi2, with solid SiO2 favoured; a dose converts or removes nearly all of the main solid within reach, so the amounts may depend on that assumed depth", "500 to 575 °C": "self-limited growth, off the film's composition, with solid SiO2 favoured; a dose converts or removes nearly all of the main solid within reach, so the amounts may depend on that assumed depth", "600 to 650 °C": "self-limited growth, off the film's composition, with solid SiO2 favoured"}, "°C": [100, 150, 200, 250, 300, 350, 400], "Co in a cycle": [0, 0, 0.011, 0, 0, 0.015, 0.028], "Si in a cycle": [0, 0.015, 0.022, 0, 0, 0.031, 0.017], "Co from the precursor alone, with no sink for its carbon": [0, 0, 0, 0, 0, 0, 0.027], "Co from the precursor alone, if its residues can form solids, and its carbon graphite, with no barrier": [0, 0, 0, 0, 0, 0, 0.027], "still_changing_in_the_last_cycle": "150, 200 and 375 to 425 °C", "earlier_cycles_that_did_grow_where_the_last_doesn't,_if_ten_or_more": {"400 °C": 12}, "C left in broken ligands by its first dose": [0, 0, 0, 0, 0, 0, 0], "at_400_°C_where_the_cycles_give_no_growth": {"left_on_each_nm2": {"O*": 15, "Co*": 5.0, "N*": 2.2, "CoCl*": 0.37}, "most_limiting_step": "The face is still slowly filling with O, of which the doses remove less than they bring."}}, "RPBE": {"outcomes": {"50 to 350 °C": "no growth of CoSi2, with solid Si3N4 favoured", "375 to 450 °C": "no growth of CoSi2, with solid SiO2 favoured", "475 to 650 °C": "self-limited growth, off the film's composition, with solid SiO2 favoured"}, "°C": [100, 150, 200, 250, 300, 350, 400], "Co in a cycle": [0, 0, 0, 0.018, 0.083, 0.11, 0.12], "Si in a cycle": [0, 0, 0, 0.018, 0, 0, 0], "Co from the precursor alone, with no sink for its carbon": [0, 0, 0, 0, 0, 0.048, 0.03], "Co from the precursor alone, if its residues can form solids, and its carbon graphite, with no barrier": [0, 0, 0, 0, 0, 0.048, 0.03], "still_changing_in_the_last_cycle": "275 °C", "earlier_cycles_that_did_grow_where_the_last_doesn't,_if_ten_or_more": {"350 °C": 25, "375 °C": 32, "400 °C": 36}, "C left in broken ligands by its first dose": [0, 0, 0, 0, 0, 0, 0], "at_400_°C_where_the_cycles_give_no_growth": {"left_on_each_nm2": {"O*": 9.6, "Co*": 5.0, "N*": 0.46}, "most_limiting_step": "NO* → NO(g), in the dose and purge of Co(CO)3(NO). Its barrier on the bare face is 1.78 eV. Made ten times faster both ways, it raises the growth a few cycles later from 0.12 to 0.22, the most of 8 tried that pile up no residue. Over the last 20 of 200 more cycles the mean growth is 0.22 with that haste, and 0.12 without."}}, "rev-vdW-DF2, if every adsorbate crowds every other": {"50 to 375 °C": "no growth of CoSi2, with solid Si3N4 favoured", "400 to 450 °C": "self-limited growth, off the film's composition, with solid Si3N4 favoured", "475 to 600 °C": "self-limited growth, off the film's composition, with solid SiO2 favoured", "625 to 650 °C": "self-limited growth, off the film's composition"}, "rev-vdW-DF2, if a metal atom can join or leave the film with one halogen, as at a kink": {"50 to 350 °C": "no growth of CoSi2, with solid Si3N4 favoured", "375 to 425 °C": "self-limited growth, with solid Si3N4 favoured", "450 °C": "self-limited growth, off the film's composition, with solid Si3N4 favoured; a dose converts or removes nearly all of the main solid within reach, so the amounts may depend on that assumed depth", "475 to 650 °C": "self-limited growth, off the film's composition, with solid SiO2 favoured; a dose converts or removes nearly all of the main solid within reach, so the amounts may depend on that assumed depth"}}, "one_simulated_cycle": {"about": "Cycle 100 of rev-vdW-DF2's simulation at 400 °C, on each nm². Only the largest amounts are given.", "doses": [{"dose": "Co(CO)3(NO)", "gases_given_off_less_taken_up": {"CO(g)": 0.84, "Co(CO)3(NO)(g)": -0.28, "N2(g)": 0.022}, "left_after_its_purge": {"O*": 13, "Si*": 12, "Co*": 3.2, "N*": 3.1}, "change_in_solids": {"CoSi2(s)": 0.11, "CoSi(s)": 0.035}}, {"dose": "Si2Cl6", "gases_given_off_less_taken_up": {"Si2Cl6(g)": -0.28, "N2(g)": 0.046}, "left_after_its_purge": {"O*": 13, "Si*": 11, "N*": 3.0, "Co*": 2.9, "SiCl*": 1.7}, "change_in_solids": {"CoSi2(s)": 0.37, "CoSi(s)": -0.057}}, {"dose": "H2", "gases_given_off_less_taken_up": {"HCl(g)": 1.7, "H2(g)": -1.2, "H2O(g)": 0.28, "NH3(g)": 0.064, "N2(g)": 0.04}, "left_after_its_purge": {"Si*": 13, "O*": 13, "Co*": 3.0, "N*": 2.9}, "change_in_solids": {"CoSi2(s)": -0.2, "CoSi(s)": 0.026}}]}, "simulated_window_up_to_400_°C": {"rev-vdW-DF2": "none", "r²SCAN+rVV10": "none", "optB88-vdW": "none", "RPBE": "none", "agreement": "No functional has one.", "rev-vdW-DF2, if every adsorbate crowds every other": "none", "rev-vdW-DF2, if a metal atom can join or leave the film with one halogen, as at a kink": "none", "self-limited growth, without the window's other conditions": {"rev-vdW-DF2": "375 to 400 °C", "r²SCAN+rVV10": "none", "optB88-vdW": "none", "RPBE": "none"}}}